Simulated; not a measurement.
{"formula": "BaMgSiO4", "space_group": "P6_3", "property": "electric field gradients and quadrupole couplings", "method": {"name": "r²SCAN", "program": "dft", "known_error": "In our tests on 74 crystals, 83 quadrupole couplings of various elements lay typically 10% from the measured ones, and within 25% four times in five, though small ones can be far off."}, "notes": ["The gradients are for atoms at rest. Vzz is the tensor's principal value of largest size. A coupling is the size of eQVzz/h, for the isotope's tabulated quadrupole moment Q (Stone, IAEA, INDC(NDS)-0833, 2021). A site's number counts its element's sites in the structure's order.", "The remaining notes are on the crystal's structure and ground state.", "The gap in r²SCAN is typically 20 to 30% too narrow, by our tests."], "caution": "Some of these results are doubtful; see the notes after them.", "values": {"sites": {"Ba1": {"Vzz_1e21_V_per_m2": -8.37, "asymmetry": 0.0, "isotope": "137Ba", "quadrupole_coupling_size_MHz": 47.8, "highest_NQR_line_MHz": 23.9}, "Ba2": {"Vzz_1e21_V_per_m2": 2.84, "asymmetry": 0.0, "isotope": "137Ba", "quadrupole_coupling_size_MHz": 16.2, "highest_NQR_line_MHz": 8.1}, "Ba3": {"Vzz_1e21_V_per_m2": -21.5, "asymmetry": 0.0, "isotope": "137Ba", "quadrupole_coupling_size_MHz": 122, "highest_NQR_line_MHz": 61.2}, "Mg": {"Vzz_1e21_V_per_m2": 0.88, "asymmetry": 0.85, "Vzz_axis": "at 23° to its shortest bond (to O)", "isotope": "25Mg", "quadrupole_coupling_size_MHz": 4.22, "highest_NQR_line_MHz": 1.14}, "Si": {"Vzz_1e21_V_per_m2": 0.71, "asymmetry": 0.47}, "O1": {"Vzz_1e21_V_per_m2": 3.91, "asymmetry": 0.12, "isotope": "17O", "quadrupole_coupling_size_MHz": 2.42, "highest_NQR_line_MHz": 0.724}, "O2": {"Vzz_1e21_V_per_m2": 4.02, "asymmetry": 0.14, "isotope": "17O", "quadrupole_coupling_size_MHz": 2.49, "highest_NQR_line_MHz": 0.743}, "O3": {"Vzz_1e21_V_per_m2": 4.24, "asymmetry": 0.03, "isotope": "17O", "quadrupole_coupling_size_MHz": 2.63, "highest_NQR_line_MHz": 0.788}, "O4": {"Vzz_1e21_V_per_m2": 4.17, "asymmetry": 0.39, "isotope": "17O", "quadrupole_coupling_size_MHz": 2.58, "highest_NQR_line_MHz": 0.753}}}, "structure": {"cell": {"a": 9.128, "c": 8.757}, "sites": [["Ba", "2a", 0, 0, 0], ["Ba", "2b", "1/3", "2/3", 0.0172], ["Ba", "2b", "1/3", "2/3", 0.5247], ["Mg", "6c", 0.0124, 0.3317, 0.2132], ["Si", "6c", 0.0116, 0.3398, 0.8179], ["O", "6c", 0.0619, 0.3498, 0.9982], ["O", "6c", 0.0908, 0.236, 0.7326], ["O", "6c", 0.0939, 0.5343, 0.7568], ["O", "6c", 0.194, 0.7632, 0.3005]], "relaxed_in": "r²SCAN", "starting_structure": "a calculated one from the Materials Project"}, "ground_state": {"method": "r²SCAN", "program": "dft", "energy_above_hull_meV_per_atom": 22, "magnetic_order": "none"}, "notes_on_the_results": {"notes": ["Where the asymmetry is near 1, Vzz's sign and axis say little."]}, "run_times": {"this_property": ["r²SCAN single point with electric field gradients (42 atoms, 80 k-points): 20 s on 16 vCPUs (AMD EPYC)."]}}